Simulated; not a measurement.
{"formula": "PdAu2F6", "space_group": "P-1", "property": "Seebeck coefficient against doping and temperature", "of": {"carriers": "electrons"}, "method": {"name": "Boltzmann equation at a constant relaxation time, on r²SCAN's bands with spin–orbit coupling and without rVV10", "program": "The DFT code and BoltzTraP2 26.3.1", "known_error": "In our tests on 18 doped crystals with gaps under 1 eV in r²SCAN, it missed 76 measured coefficients by 24 μV/K in the median, and nine in ten by under 100."}, "notes": ["BoltzTraP2 interpolated the bands from 440 k-points that symmetry leaves distinct, and misses further points near the edges by about 1 meV.", "The undoped values hang on the gap, and the coefficient above all on the assumption that electrons and holes have the same relaxation time. At 300 K they hold only for a perfect crystal, since a real one's defects can outnumber so few carriers.", "Each mass is that of one parabolic band with as many electrons and the same conductivity or Seebeck coefficient. Those are of the electrons alone, and count the undoped crystal's own among them.", "While one sign of carrier conducts, the coefficient depends on how the relaxation time changes with energy, and not on its length. The second set of values has scattering in proportion to the density of states, which in doped crystals missed measurements by more, nearly always falling short, and sometimes had the wrong sign.", "The highest power factor is sought among the dopings of 10¹⁷ to 10²¹ per cm³ that give the coefficient the carriers' own sign, and leave the Fermi level within 0.5 eV of the gap.", "Doping only moves the Fermi level in the static crystal's bands, which is crude at 10²¹ per cm³. Phonon drag and polarons are left out, and whether the crystal can be so doped or so heated isn't calculated."], "caution": "Some of these results are doubtful; see the notes after them.", "structure": {"cell": {"a": 4.407, "b": 4.638, "c": 6.352, "alpha": 75.46, "beta": 91.36, "gamma": 90.79}, "sites": [["Pd", "1a", 0, 0, 0], ["Au", "2i", 0.4215, 0.5895, 0.6621], ["F", "2i", 0.0682, 0.3106, 0.7228], ["F", "2i", 0.2401, 0.139, 0.379], ["F", "2i", 0.3252, 0.7474, 0.9416]], "relaxed_in": "r²SCAN+rVV10", "starting_structure": "a calculated one from the Alexandria database"}, "values": {"net_doping_per_cm3": [1e+18, 1e+19, 1e+20, 1e+21], "seebeck_coefficient_microvolt_per_K": {"300 K": [-669, -471, -275, -99], "600 K": [-420, -465, -344, -153], "900 K": [-321, -325, -328, -179]}, "seebeck_coefficient_with_scattering_by_density_of_states_microvolt_per_K": {"300 K": [-630, -432, -240, -79], "600 K": [-479, -468, -318, -133], "900 K": [-356, -354, -322, -160]}, "seebeck_coefficient_by_axis_microvolt_per_K": {"best conducting": {"300 K": [-668, -470, -274, -98], "600 K": [-499, -493, -343, -151], "900 K": [-366, -366, -339, -176]}, "second": {"300 K": [-679, -481, -285, -109], "600 K": [-287, -429, -357, -166], "900 K": [-258, -271, -322, -194]}, "third": {"300 K": [-639, -441, -245, -60], "600 K": [-11, -184, -296, -111], "900 K": [9, -4, -136, -149]}}, "conductivity_over_relaxation_time_1e18_per_ohm_m_s": {"300 K": [0.016, 0.16, 1.6, 15], "600 K": [0.14, 0.22, 1.5, 14], "900 K": [1.1, 1.1, 1.9, 13]}, "conductivity_over_relaxation_time_by_axis_1e18_per_ohm_m_s": {"best conducting": {"300 K": [0.038, 0.38, 3.8, 36], "600 K": [0.29, 0.49, 3.5, 33], "900 K": [2.3, 2.4, 4.2, 30]}, "second": {"300 K": [0.0088, 0.088, 0.89, 9.1], "600 K": [0.091, 0.14, 0.91, 9.1], "900 K": [0.73, 0.76, 1.2, 8.7]}, "third": {"300 K": [0.0024, 0.024, 0.23, 1.6], "600 K": [0.026, 0.031, 0.16, 1.2], "900 K": [0.17, 0.17, 0.21, 1.0]}}, "undoped_seebeck_coefficient_microvolt_per_K": {"300 K": -595, "600 K": -409, "900 K": -320}, "undoped_seebeck_coefficient_with_scattering_by_density_of_states_microvolt_per_K": {"300 K": -725, "600 K": -477, "900 K": -356}, "undoped_seebeck_coefficient_by_axis_microvolt_per_K": {"best conducting": {"300 K": -822, "600 K": -496, "900 K": -366}, "second": {"300 K": -140, "600 K": -258, "900 K": -256}, "third": {"300 K": -46, "600 K": 3, "900 K": 10}}, "undoped_conductivity_over_relaxation_time_1e18_per_ohm_m_s": {"300 K": 0.00034, "600 K": 0.13, "900 K": 1.0}, "undoped_conductivity_over_relaxation_time_by_axis_1e18_per_ohm_m_s": {"best conducting": {"300 K": 0.00069, "600 K": 0.27, "900 K": 2.2}, "second": {"300 K": 0.00023, "600 K": 0.088, "900 K": 0.73}, "third": {"300 K": 9e-05, "600 K": 0.026, "900 K": 0.17}}, "undoped_carriers_of_each_sign_per_cm3": {"300 K": 1.6e+16, "600 K": 7.3e+18, "900 K": 6.8e+19}, "fermi_level_above_the_conduction_band_bottom_eV": {"300 K": [-0.14, -0.08, -0.02, 0.08], "600 K": [-0.22, -0.19, -0.09, 0.06], "900 K": [-0.21, -0.2, -0.15, 0.03]}, "conductivity_mass_in_electron_masses": {"300 K": [1.7, 1.7, 1.7, 1.8], "600 K": [1.9, 1.9, 1.9, 1.9], "900 K": [2.0, 2.0, 2.0, 2.1]}, "seebeck_mass_in_electron_masses": {"300 K": [3.9, 3.9, 3.9, 3.6], "600 K": [3.4, 3.4, 3.4, 3.1], "900 K": [2.9, 2.9, 2.9, 2.7]}, "highest_power_factor_over_relaxation_time_1e10_W_per_m_K2_s": {"300 K": 17, "600 K": 34, "900 K": 42}, "doping_at_that_power_factor_per_cm3": {"300 K": 5e+20, "600 K": 8e+20, "900 K": 1e+21}, "seebeck_coefficient_at_that_power_factor_microvolt_per_K": {"300 K": -152, "600 K": -168, "900 K": -182}, "gap_of_these_bands_eV": 0.51}, "ground_state": {"method": "r²SCAN+rVV10", "program": "dft", "energy_above_hull_meV_per_atom": 50, "magnetic_order": "none"}, "notes_on_the_results": {"notes": ["The undoped crystal's own electrons and holes change the coefficient by 10 μV/K or more up to 10¹⁹ per cm³ at 600 K and up to 10²⁰ at 900 K, and the second set's often at heavier doping and lower temperature too. Those values hang on the gap, and on giving electrons and holes the same relaxation time. r²SCAN usually makes a gap too narrow. HSE06 gives these bands a gap of 1.90 eV.", "The bands have a gap of 0.51 eV, against a gap of 0.50 eV without spin–orbit coupling.", "Within 0.3 eV of their bottom, the conduction bands have minima at a point near k = (0.19, 0.06, −0.37) (2 valleys). Here k is in the reciprocal axes of the conventional cell. Valleys with a barrier of under 15 meV between them count as one.", "The values without an axis are for grains of all orientations side by side. In so low a symmetry the axes are the conductivity's principal ones, which are found anew at each doping and temperature. It can conduct under 5% as well along the third as it does at best, so the coefficient there is of little use, and a few carriers of the other sign can set it.", "The remaining notes are on the crystal's structure and ground state.", "In r²SCAN+rVV10, a gap as narrow as this crystal's is often half the real one, or less."]}, "run_times": {"this_property": ["r²SCAN single point (9 atoms, 72 k-points): 10 s on 4 vCPUs (AMD EPYC).", "r²SCAN single point (9 atoms, 288 k-points): 10 s on 16 vCPUs (AMD EPYC).", "r²SCAN single point with band energies (9 atoms, 192 k-points, bands at 467 k-points): 11 s on 16 vCPUs (AMD EPYC).", "r²SCAN single point with band energies (9 atoms, 192 k-points, bands at 45 k-points): 17 s on 4 vCPUs (AMD EPYC).", "r²SCAN+SOC single point with band energies, 3 runs (9 atoms, 160 k-points): from 13 s (bands at 27 k-points) to 85 s (bands at 307 k-points) on 16 vCPUs, summing to 2.3 min.", "BoltzTraP2, band interpolation and Boltzmann transport (9 atoms, 8 bands, 440 irreducible k-points): 12 s on 4 vCPUs (AMD EPYC).", "BoltzTraP2, band interpolation and search for valleys (9 atoms, 8 bands, 440 irreducible k-points): 7 s on 4 vCPUs (AMD EPYC).", "Together these used 45 vCPU-minutes."]}}